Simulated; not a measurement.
{"formula": "NaPr2(SO4)2F3", "space_group": "C2/c", "property": "effective masses", "method": {"name": "r²SCAN without spin–orbit coupling or phonons, as the bare bands' conductivity masses, averaged over each edge's carriers at 300 K", "program": "Our DFT code and BoltzTraP2 26.3.1"}, "notes": ["A carrier's mass is the harmonic mean over directions.", "The distance to the next band is the least at one k-point, among the states within 0.1 eV of the edge.", "Real 4f levels, which are left out, can lie within the gap, and then take the place of a band edge.", "Values are capped at 50 mₑ. A heavier mass is only rough, and the interpolation's noise can make it far too light.", "Coordinates of k are in the reciprocal axes of the conventional cell.", "The remaining notes are on the crystal's structure and ground state.", "Pr is calculated as trivalent, with its 4f electrons held in the core, so their moment and levels are left out. Its PAW file is pslibrary's, regenerated with an added f projector that was set by agreement with VASP.", "Pr's filled 4f level can really lie above the anions' bands, and narrow the gap greatly.", "The gap in r²SCAN is usually too narrow, unless a real 4f level lies inside it."], "caution": "Some of these results are doubtful; see the notes after them.", "structure": {"cell": {"a": 15.656, "b": 6.93, "c": 8.241, "beta": 115.71}, "sites": [["Na", "4e", 0, 0.1223, 0.25], ["Pr", "8f", 0.1197, 0.4086, 0.962], ["S", "8f", 0.1786, 0.0853, 0.6619], ["O", "8f", 0.1197, 0.0901, 0.1139], ["O", "8f", 0.1308, 0.2357, 0.5263], ["O", "8f", 0.1943, 0.1504, 0.8451], ["O", "8f", 0.2249, 0.4527, 0.3208], ["F", "4e", 0, 0.7886, 0.25], ["F", "8f", 0.0446, 0.4436, 0.1602]], "relaxed_in": "r²SCAN", "starting_structure": "a calculated one from the Materials Project"}, "values": {"electron_mass_mₑ": 4.7, "electron_masses_by_direction_mₑ": {"at 10° from [10−1]": 3.4, "along b": 5.7, "at 27° from [101]": 5.9}, "electron_density_of_states_mass_mₑ": 7.8, "effective_density_of_conduction_states_at_300_K_per_cm3": 5.5e+20, "conduction_bottom_at": "near k = (0.59, 0.36, −0.04)", "distance_to_the_next_conduction_band_eV": 0.0, "hole_mass_mₑ": 10, "hole_masses_by_direction_mₑ": {"along b": 4.8, "along c": 13, "normal to the bc plane": "over 50"}, "hole_density_of_states_mass_mₑ": 11, "effective_density_of_valence_states_at_300_K_per_cm3": 9.6e+20, "valence_top_at": "Γ", "distance_to_the_next_valence_band_eV": 0.0}, "ground_state": {"method": "r²SCAN", "program": "our DFT code", "energy_above_hull_meV_per_atom": 0, "magnetic_order_without_4f_moments": "none"}, "notes_on_the_results": {"notes": ["Holes, whose edge lies at Γ: 4.79 mₑ along b, 12.9 along c and 280 normal to the bc plane, with a harmonic mean of 10.4. Their density-of-states mass, with all bands and valleys, is 11.3 mₑ. At the edge's own wavevector, the next band lies 0.15 eV lower. Among the states within 0.1 eV of the edge, that vertical distance falls to zero."], "on_the_method": {"known_error": "We have no test on bands as narrow as its electrons' and holes', whose masses depend strongly on the functional, and whose real carriers often hop as small polarons."}}, "run_times": {"this_property": ["Our DFT code, r²SCAN single point with band energies, 5 runs (32 atoms, 30 k-points): from 13 s (bands at 37 k-points) to 59 s (bands at 320 k-points) on 16 vCPUs (AMD EPYC), summing to 3.1 min.", "Our DFT code, r²SCAN single point with band energies (32 atoms, 30 k-points, bands at 1 k-point): 12 s on 4 vCPUs (AMD EPYC).", "BoltzTraP2, band interpolation and Boltzmann transport (32 atoms, 16 bands, 537 irreducible k-points): 8 s on 4 vCPUs (Intel Xeon).", "Together these used 51 vCPU-minutes."]}}